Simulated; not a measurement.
{"formula": "Al4B6O15", "space_group": "R3", "property": "surface energy and band edges", "of": {"face": "(0 2 -2 1)", "terminations": ["B, with O at 0.25 Å beneath it as cut", "B, with 2 O at 0.37 Å beneath it as cut"]}, "method": {"name": "r²SCAN on a slab", "program": "dft"}, "notes": ["The cut breaks 6.4 Al–O (1.89 to 1.94 Å) and 3.2 B–O (1.37 to 1.38 Å) bonds per nm², for the two new faces together.", "The slab's two sides differ, so its energy and stress are their means, and any pair of numbers is in the order of the terminations.", "The slab is bare and stoichiometric. A learned potential (PET-OMat) chose its cut.", "The remaining notes are on the crystal's structure and ground state.", "The gap in r²SCAN is typically 20 to 30% too narrow, by our tests."], "caution": "Some of these results are doubtful; see the notes after them.", "values": {"mean_surface_energy_J_per_m2": null, "ionisation_energy_eV": null, "electron_affinity_eV": null}, "structure": {"cell": {"a": 11.44, "c": 6.48}, "sites": [["Al", "3a", 0, 0, 0], ["Al", "9b", 0.0243, 0.7675, 0.0578], ["B", "9b", 0.185, 0.0422, 0.3136], ["B", "9b", 0.1968, 0.1356, 0.6579], ["O", "9b", 0.0578, 0.155, 0.1805], ["O", "9b", 0.0702, 0.6844, 0.2594], ["O", "9b", 0.1549, 0.1176, 0.8594], ["O", "9b", 0.1622, 0.0274, 0.5254], ["O", "9b", 0.1748, 0.7979, 0.8999]], "relaxed_in": "r²SCAN", "starting_structure": "a calculated one from the Materials Project", "slab": {"atoms": 125, "thickness_A": 19.7, "surface_cell": {"a": 7.89, "b": 7.89, "gamma": 92.9}}}, "ground_state": {"method": "r²SCAN", "program": "dft", "energy_above_hull_meV_per_atom": 0, "magnetic_order": "none"}, "notes_on_the_results": {"notes": ["As cut, the slab has an electric field inside, from a polar cut or from charge that passes between its sides, and it wasn't relaxed. Another termination of this face needn't have one. Such a field tilts a slab's levels, and makes its energy depend on its thickness. So its figures are unreliable, and none is given as a value."], "on_the_method": {"known_error": "None applies, since it gives no value."}}, "run_times": {"this_property": ["The learned potential PET-OMat, first guess at the structure, which DFT may not use (25 atoms): 11 s on 4 vCPUs (Intel Xeon).", "The learned potential PET-OMat, screening and relaxations of candidate slabs, 5 runs (at most 128 atoms): from 3.1 min (1 face) to 16 min (13 faces) on 16 vCPUs (AMD EPYC), summing to 32 min.", "r²SCAN single point, 19 runs: from 16 s (50 atoms, 12 k-points, cell with vacuum) to 6.8 min (200 atoms, 25 k-points, cell with vacuum) on 16 vCPUs (AMD EPYC), summing to 29 min.", "r²SCAN single point, 7 runs: from 19 s (25 atoms, 44 k-points) to 27 s (50 atoms, 4 k-points, cell with vacuum) on 4 vCPUs (AMD EPYC), summing to 2.8 min.", "r²SCAN relaxation in a fixed cell, 6 runs (cell with vacuum): from 25 s (50 atoms, 9 k-points, 6 steps) to 2.4 min (150 atoms, 6 k-points, 14 steps) on 16 vCPUs (AMD EPYC), summing to 5.1 min.", "r²SCAN single point with band energies, 3 runs (cell with vacuum): from 43 s (75 atoms, 12 k-points, bands at 20 k-points) to 2.5 min (150 atoms, 8 k-points, bands at 17 k-points) on 16 vCPUs (AMD EPYC), summing to 4.0 min.", "r²SCAN single point with band energies, 2 runs (25 atoms, bands at 1 k-point): 9 s (3×3×3 k-mesh) and 9 s (28 k-points) on 4 vCPUs (AMD EPYC).", "HSE06 single point, 4 runs: from 12 s (25 atoms, 3×3×3 k-mesh) to 98 s (100 atoms, 4 k-points, cell with vacuum) on 16 vCPUs (AMD EPYC), summing to 2.9 min.", "Together these used 20 vCPU-hours.", "These runs were for 6 cuts of its faces together."]}}